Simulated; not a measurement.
{"step": "H in the O vacancy → the vacancy + H on a nearby anion, in a cell of charge +1", "site": "a vacancy of O", "place": "0.9 Å into the amorphous SiO₂ from interface 2, the first interface of SiO₂ with Hf₀.₅Zr₀.₅O₂", "stack": "Hf₀.₅Zr₀.₅O₂/SiO₂ on Si(001)", "series": ["the step H in the O vacancy → the vacancy + H on a nearby anion, in a cell of charge +1, at the O vacancy of amorphous SiO₂ in a stack of Hf₀.₅Zr₀.₅O₂/SiO₂ on Si(001), by its depth at interface 2, the first interface of SiO₂ with Hf₀.₅Zr₀.₅O₂"], "model": "The clean cell has 289 atoms and is 10.9 × 10.9 Å in the plane. It repeats 16 Å of Si, 6 Å of amorphous SiO₂, 10 Å of amorphous Hf₀.₅Zr₀.₅O₂ and 6 Å of amorphous SiO₂, with no vacuum. The cell is a periodic stack of 16 Å of Si(001), at its own r²SCAN lattice in the plane, and 10 Å of amorphous Hf₀.₅Zr₀.₅O₂, of about 7.5 g/cm³, with 6 Å of amorphous SiO₂ between them on each side. The channel's two faces have 24 Si–O and 4 Si–H bonds, and 2 Si–Si between their own atoms. The film has just enough oxygen to close every shell. The learned potentials NEP89 and PET-MAD melted the film and cooled it over about 160 ps, with restraints that kept the faces' chosen bonds, the layers and a small dipole, and kept it from crystallising. It was chosen from several such quenches for a clean gap and a weak field in the channel, in r²SCAN, as HfO₂/SiO₂ on Si(001), whose elements were then changed. r²SCAN made and undid 12 defects in it, to let it settle, and relaxed its atoms and its period. A real interface has many local structures, and this is only one model.", "method": "Plane-wave PAW DFT in our DFT code, with waves that fade out about a cutoff of 510 eV and end at 561, the one k-point (¼, ¼, ¼) and 0.01 eV of Gaussian smearing. A model of springs sketched routes for this step, with its possible partners and the sides from which they meet. A learned potential followed those, and proposed 4 routes. The meta-GGA r²SCAN took a single point at each one's top, and relaxed the ends of each, with all atoms free in a fixed lattice. It ran a climbing-image nudged elastic band of five inner images on 1 of them. The screened hybrid HSE06 then relaxed that route's ends and band again. The values in the double range-separated hybrid HISS are single points on HSE06's structures. A charge's periodic images are removed by this study's own solution of Komsa and Pasquarello's model for layered dielectrics. A band edge is the bulk's in the same functional, lined up by the potential in its layer. Every functional's start, top and end were solved with a search for lower electronic states. This is one step at one site of one model, and another mechanism can be lower. The energies have no vibrations, tunnelling or temperature.", "known_errors": "Against 10 measured activation energies of H₂'s reaction with dangling bonds and of the H's loss, with zero-point terms, HSE06 was 0.35 eV off on average (16% of their size). That missed our marks, but beat predicting no change between like cases. The others' mean misses were: HISS 0.36 eV (17%), r²SCAN 0.39 eV (18%). At the Si and Ge of a channel, its barriers counted from H₂ in the gas were on average 0.33 eV too low (21%), and its energies to free an H atom 0.48 eV too high (18%). Some of the measured barriers count from H₂ dissolved in the oxide, which could move that first error by 0.1 eV (6%) either way. Those are all in Si, SiGe, SiC or SiO₂, and no other material's, passivant's or step's energy was checked. In 162 cases drawn at random, a wider search from another seed found a top over 0.1 eV lower in r²SCAN for 11, by up to 1.05 eV (65% of its barrier). In 124 cases, VASP's r²SCAN barrier on the same structures differed by 0.01 eV on average (0.9%).", "notes": ["The two paths differ in whether Hf253–O259 and O244–Hf253 change, so some of the functionals' spread may come from that."], "conventions": "The reaction energy is the end's less the start's. Each is this route's own local minimum, with the reactants or the products side by side, and their lowest form can lie well under it. Atoms keep their numbers in the clean stack, but for added ones and the site's own H, which follow those, and z runs across the layers. Each near atom is given in one periodic image, so a bond may cross the cell's edge. An IAO charge is an atom's charge in our DFT code's intrinsic atomic orbitals. This thin cell's gap is wider than the bulk's, so it can hold a carrier on atoms that it would leave in a thick layer.", "bonds_in_HSE06": {"broken": ["Si282–H290"], "formed": ["O221–H290"]}, "barrier_eV": {"HSE06": 2.88, "HISS": 3.12, "r²SCAN": 2.93}, "reverse_barrier_eV": {"HSE06": 0.74, "HISS": 0.81, "r²SCAN": 0.77}, "reaction_energy_eV": {"HSE06": 2.14, "HISS": 2.31, "r²SCAN": 2.16}, "agreement_of_the_functionals": {"spread_of_the_barrier": "0.24 eV, or 8% of HSE06's barrier", "all_give_the_reaction_energy_one_sign": true}, "paths": {"HSE06": {"distance_along_it_angstrom": [0.0, 1.15, 2.35, 3.42, 4.69, 5.86, 7.04], "uncorrected_energy_eV": [0.0, 0.3, 2.87, 2.82, 2.51, 2.2, 2.09], "lengths_angstrom": {"O221–H290": [3.19, 2.56, 1.12, 0.99, 0.97, 0.97, 0.97], "Zr260–H290": [2.89, 2.68, 2.28, 2.32, 2.51, 2.66, 2.71], "Si282–H290": [1.48, 1.5, 2.22, 2.75, 3.72, 4.67, 5.16]}}, "r²SCAN": {"distance_along_it_angstrom": [0.0, 0.81, 1.79, 2.69, 3.98, 5.26, 6.52], "uncorrected_energy_eV": [0.0, 0.12, 1.63, 2.9, 2.65, 2.33, 2.14], "lengths_angstrom": {"O221–H290": [3.2, 2.84, 1.8, 1.03, 0.98, 0.97, 0.97], "O244–Hf253": [3.07, 3.07, 3.04, 3.01, 2.92, 2.7, 2.74], "Hf253–O259": [2.36, 2.37, 2.43, 2.53, 2.81, 3.17, 3.05], "Zr260–H290": [2.86, 2.72, 2.4, 2.26, 2.46, 2.61, 2.72], "Si282–H290": [1.49, 1.49, 1.74, 2.49, 3.35, 4.34, 5.12]}}}, "hydrogen's_vibrations_in_r²SCAN": {"moving_atoms_with_all_others_held": ["H290"], "harmonic_modes_per_cm": {"start": [819, 885, 2130], "top": [647, 1331, 2517], "end": [346, 991, 3595]}, "note": "The top's unstable mode needs atoms that are held here, so it isn't among these, and the top's zero-point term keeps a mode too many.", "zero_point_energy_to_add_eV": {"barrier": {"H": 0.041, "D": 0.029}, "reverse_barrier": {"H": -0.027, "D": -0.019}, "reaction_energy": {"H": 0.068, "D": 0.048}}}, "rates": {"about": "Estimates as (kT/h) exp(−barrier/kT), with any zero-point term above, and with no entropy or tunnelling. They are for atoms that already lie as at that end, so the supply of a reactant isn't in them. A barrier under 0.15 eV has none, nor has a path with no top between its ends, or an end that is held or that lies over a dip. The isotope ratio is from the harmonic partition functions of the modes above. An error of 0.1 eV is a factor of 18 at 125 °C, and of 6 at 400 °C.", "forward at 125 °C": {"log10_per_second": {"HSE06": -24.1, "HISS": -27.1, "r²SCAN": -24.7}, "spread_in_decades": 3.0, "rate_over_that_with_D_for_every_moving_H": 0.7}, "forward at 400 °C": {"log10_per_second": {"HSE06": -8.7, "HISS": -10.5, "r²SCAN": -9.1}, "spread_in_decades": 1.8, "rate_over_that_with_D_for_every_moving_H": 0.8}, "reverse at 125 °C": {"log10_per_second": {"HSE06": 3.9, "HISS": 3.0, "r²SCAN": 3.5}, "spread_in_decades": 0.9, "rate_over_that_with_D_for_every_moving_H": 1.4}, "reverse at 400 °C": {"log10_per_second": {"HSE06": 7.8, "HISS": 7.3, "r²SCAN": 7.6}, "spread_in_decades": 0.5, "rate_over_that_with_D_for_every_moving_H": 1.3}}, "electrons_in_HSE06": {"gap of Si, eV": 1.13, "start": {"iao_charges": {"H290": -0.23, "Si282": 1.55, "Zr260": 1.66, "O221": -0.8}}, "top": {"iao_charges": {"H290": 0.24, "Si282": 1.05, "Zr260": 1.61, "O221": -0.78}, "localised orbitals over the valence edge of Si": [{"eV": -1.63, "spin": "both", "filling": 1.0, "largest_shares": {"Si282": 0.21, "H290": 0.15, "O139": 0.05, "O221": 0.05}}]}, "end": {"iao_charges": {"H290": 0.45, "Si282": 1.0, "Zr260": 1.59, "O221": -0.78}, "localised orbitals over the valence edge of Si": [{"eV": -1.54, "spin": "both", "filling": 1.0, "largest_shares": {"Si282": 0.23, "Zr260": 0.06, "O139": 0.04}}, {"eV": -1.53, "spin": "both", "filling": 1.0, "largest_shares": {"Si282": 0.22, "Zr260": 0.06, "O139": 0.04}}, {"eV": 1.55, "spin": "both", "filling": 0.0, "largest_shares": {"Zr260": 0.41, "Zr230": 0.09}}]}}, "ends_in_HSE06": {"start": [{"atom": "H290", "bonds_angstrom": {"Si282": 1.485}}, {"atom": "Si282", "bonds_angstrom": {"H290": 1.485, "O139": 1.611, "O169": 1.614, "O127": 1.634}, "bond_angles_degrees": [103.3, 104.2, 108.6, 113.1, 113.5, 114.3]}, {"atom": "Zr260", "bonds_angstrom": {"O221": 1.9, "O183": 1.924, "O259": 2.058, "O249": 2.133, "O158": 2.235}}, {"atom": "O221", "bonds_angstrom": {"Si217": 1.619, "Zr260": 1.9}, "bond_angles_degrees": [146.8]}], "end": [{"atom": "H290", "bonds_angstrom": {"O221": 0.967}}, {"atom": "Si282", "bonds_angstrom": {"O169": 1.663, "O127": 1.678, "O139": 1.683}, "bond_angles_degrees": [94.6, 104.1, 107.5]}, {"atom": "Zr260", "bonds_angstrom": {"O183": 2.004, "O259": 2.01, "O158": 2.081, "O249": 2.148, "O221": 2.164}}, {"atom": "O221", "bonds_angstrom": {"H290": 0.967, "Si217": 1.706, "Zr260": 2.164}, "bond_angles_degrees": [114.1, 115.9, 130.0]}]}, "near_atoms_in_HSE06_angstrom": {"start": {"H290": [-1.18, -0.17, 0.36], "O221": [1.99, -0.11, 0.0], "Si282": [-2.51, 0.47, 0.46], "Si217": [1.72, -0.34, -1.58], "Zr260": [1.34, -0.33, 1.77], "O237": [0.41, -1.33, -1.64], "O249": [0.45, 1.61, 1.7], "O129": [1.26, 1.09, -2.19], "O169": [-3.11, 0.95, -0.96], "O139": [-2.35, 1.84, 1.3], "O259": [1.35, -2.38, 1.76], "Si251": [-0.97, -2.05, -2.14], "O127": [-3.41, -0.65, 1.23], "O220": [-2.32, -1.17, -2.07], "O272": [3.14, -0.91, -2.16], "O158": [0.28, -0.01, 3.71], "Zr230": [-1.09, 1.82, 3.18], "O289": [-1.32, -3.3, -1.19], "O183": [2.79, 0.04, 2.97], "Si160": [-3.56, -0.13, -2.1], "O164": [-1.67, -3.58, 1.49], "O130": [-2.14, 0.17, 3.65], "O195": [-0.25, -2.91, 3.86], "O264": [3.75, 2.83, 2.03], "Zr245": [1.77, 1.12, 4.71], "O143": [5.46, 0.91, 1.53], "O132": [5.08, -1.71, 2.04]}, "top, those over 0.1 Å from the start": {"H290": [0.0, 0.0, 0.0], "O221": [1.11, -0.07, -0.09], "Si282": [-2.13, 0.33, 0.51], "Si217": [1.47, -0.34, -1.7], "Zr260": [1.17, -0.4, 1.91], "O237": [0.27, -1.38, -1.94], "O249": [0.62, 1.69, 1.86], "O129": [1.17, 1.12, -2.31], "O169": [-2.9, 0.76, -0.9], "O139": [-2.23, 1.81, 1.29], "Si251": [-1.11, -2.2, -2.29], "O127": [-3.24, -0.67, 1.29], "O220": [-2.51, -1.41, -2.18], "O272": [3.02, -0.82, -1.85], "O289": [-1.3, -3.43, -1.28], "O132": [5.2, -1.71, 2.01]}, "end, those over 0.1 Å from the start": {"H290": [2.96, 0.38, 0.27], "O221": [2.11, -0.02, 0.05], "Si282": [-2.18, 0.31, 0.68], "Si217": [1.82, -0.33, -1.6], "Zr260": [0.87, -0.43, 1.78], "O237": [0.53, -1.31, -1.51], "O249": [0.54, 1.69, 1.79], "O169": [-2.74, 0.72, -0.83], "O259": [1.2, -2.4, 1.57], "Si251": [-0.82, -2.09, -2.12], "O220": [-2.18, -1.24, -2.3], "O272": [3.29, -0.83, -2.05], "O158": [0.13, -0.04, 3.68], "Zr230": [-1.19, 1.79, 3.13], "O183": [2.52, -0.11, 2.88], "Si160": [-3.36, -0.17, -2.02], "O164": [-1.63, -3.68, 1.49], "O130": [-2.24, 0.16, 3.72], "Zr245": [1.68, 1.15, 4.58]}}, "run_times": ["r²SCAN relaxation in our DFT code (289 atoms): 153 s on 16 vCPUs (AMD EPYC).", "r²SCAN single point with a search for lower states in our DFT code, 4 runs (289 atoms): 189 to 679 s each on 32 vCPUs (AMD EPYC, Intel Xeon).", "sketches of the reaction's routes from a model of springs: 9 s on 2 vCPUs (AMD EPYC).", "searches for saddles and their ends with a learned potential, and not DFT (289 atoms): 42 s on one shared H100.", "r²SCAN single point in our DFT code, 4 runs (289 atoms): 125 to 551 s each on 16 vCPUs (AMD EPYC 9755, Intel Xeon).", "r²SCAN relaxation of a reaction's end in our DFT code, 8 runs (289 atoms): 187 to 647 s each on 16 vCPUs (AMD EPYC, Intel Xeon).", "r²SCAN elastic band in our DFT code (289 atoms): 2,282 s on 32 vCPUs (Intel Xeon).", "HSE06 relaxation in our DFT code (289 atoms): 484 s on 32 vCPUs (AMD EPYC).", "HSE06 single point with a search for lower states in our DFT code (289 atoms): 1,316 s on 32 vCPUs (AMD EPYC).", "HSE06 relaxation of a reaction's end in our DFT code, 2 runs (289 atoms): 27 to 44 s each on one H100.", "HSE06 elastic band in our DFT code (289 atoms): 169 s on one H100.", "HSE06 single point with a search for lower states in our DFT code, 3 runs (289 atoms): 68 to 75 s each on one H100.", "HISS single point with a search for lower states in our DFT code, 3 runs (289 atoms): 93 to 128 s each on one H100.", "HISS single point with a search for lower states in our DFT code (289 atoms): 1,552 s on 32 vCPUs (AMD EPYC).", "r²SCAN displacements of hydrogen in our DFT code, 3 runs (289 atoms): 277 to 598 s each on 16 vCPUs (AMD EPYC, Intel Xeon)."]}